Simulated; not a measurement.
{"formula": "LaCo2Ge2", "space_group": "P4/nmm", "property": "orbital make-up of the electronic states", "method": {"name": "r²SCAN, with Löwdin's projections of the states", "program": "our DFT code", "known_error": "In our tests on 61 crystals, our DFT code and VASP agreed within 0.05 eV on a centre and 1 point on a share nine times in ten, but another choice of orbitals often changes a share by 10 to 60% of itself, and typically moves a centre by 0.1 eV, or by 0.3 for an early metal's d and 0.7 for a metal's p."}, "notes": ["Our DFT code projects the states on free atoms' orbitals, made orthogonal by Löwdin's method, and our own script averages over energy, so counts and shares are approximate.", "A shell's centre is the mean energy of the middle 80% of its filled states, over all its element's atoms, and its marks are the means around their 10% and 90% points. Its count includes its share of the bonds, so a formally empty shell has one too.", "Energies are from the Fermi level, and states are counted down to −12 eV, or −17 for La 5d, Ge 4s and Ge 4p. A shell may have gaps between its marks, so its centre is a mean and needn't be a level. Weight in a distant band can pull a mark far out, and the centre too.", "Densities of states are of both spins, and are converged to about 5%, except beside narrow peaks and in dips. Those at the Fermi level are averaged over about 0.1 eV, so beside a steep edge they take in its tail.", "The rest of the states lies in shells that aren't named, such as most elements' outer s, or in no orbital, as between the atoms. Most metals' empty p shells aren't projected on, so their neighbours' counts and shares take in part of that weight.", "The d shell of La is wide enough to take in part of the neighbours' states, so its weight in the filled states and at the Fermi level can be too high.", "The f shell of La is empty in the free atom, so its count is mixed in from other states, and its weight in the filled states and at the Fermi level depends much on the projection.", "The remaining notes are on the crystal's structure and ground state.", "r²SCAN puts the magnetic metals Cr, Fe and Co too low in energy beside many of their compounds, so one that has been made can seem unstable, most of all where that element is among its competing phases.", "r²SCAN can give a metal moments that are too large, or that the real one lacks, and can choose the wrong order."], "caution": "The crystal's structure or ground state is in some doubt; see the notes after the results.", "values": {"filled_shells": {"La 5d": {"electrons_per_atom": 2.3, "centre_eV": -2.8, "lower_mark_eV": -8.4, "upper_mark_eV": -0.4}, "La 4f": {"electrons_per_atom": 0.2, "centre_eV": -1.64, "lower_mark_eV": -5.0, "upper_mark_eV": -0.2}, "Co 3d": {"electrons_per_atom": 7.9, "centre_eV": -1.71, "lower_mark_eV": -3.5, "upper_mark_eV": -0.6}, "Ge 4s": {"electrons_per_atom": 1.4, "centre_eV": -8.81, "lower_mark_eV": -10.4, "upper_mark_eV": -4.8}, "Ge 4p": {"electrons_per_atom": 3.0, "centre_eV": -3.09, "lower_mark_eV": -6.7, "upper_mark_eV": -0.9}}, "states_at_the_fermi_level_per_eV_per_atom": 0.73, "mean_states_per_eV_per_atom_in_ranges_from_the_fermi_level": {"−1.5 to 0 eV": 1.39, "−0.3 to 0 eV": 0.82, "0 to 0.3 eV": 0.57, "0 to 1.5 eV": 0.56}, "shares_at_the_fermi_level_percent": {"Co 3d": 51, "Ge 4p": 20, "La 5d": 19, "La 4f": 2, "Ge 4s": 2, "the rest": 6}, "states_at_the_fermi_level_per_eV_per_atom_of_its_element": {"La 5d": 0.69, "La 4f": 0.089, "Co 3d": 0.92, "Ge 4s": 0.034, "Ge 4p": 0.36}}, "structure": {"origin_choice": 2, "cell": {"a": 4.181, "c": 9.794}, "sites": [["La", "2c", 0.25, 0.25, 0.2535], ["Co", "2a", 0.75, 0.25, 0], ["Co", "2c", 0.25, 0.25, 0.6211], ["Ge", "2b", 0.75, 0.25, 0.5], ["Ge", "2c", 0.25, 0.25, 0.8694]], "relaxed_in": "r²SCAN", "starting_structure": "a calculated one from the Alexandria database"}, "ground_state": {"method": "r²SCAN", "program": "our DFT code", "energy_above_hull_meV_per_atom": 78, "magnetic_order": "antiferromagnetic"}, "notes_on_the_results": {"notes": ["Within 1.5 eV of the Fermi level the density of states, per eV and atom and averaged over about 0.1 eV, is highest (2.87) at −1.05 eV. It stays above half of that from −1.33 to −0.83 eV. Within 1.5 eV of the Fermi level it is lowest (0.40) at +0.95 eV.", "The remaining notes are on the crystal's structure and ground state.", "The crystal lies 78 meV per atom above another structure of this formula, one from the Materials Project in space group I4/mmm.", "In its magnetic order, a distortion strains the crystal by up to 0.5%, which is averaged out in the structure that is given."]}, "run_times": {"this_property": ["Our DFT code, r²SCAN single point with density of states (20 atoms, 144 k-points, 847-point k-mesh for the density of states, spin-polarised): 2.3 min on 16 vCPUs (AMD EPYC)."]}}